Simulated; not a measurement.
{"formula": "Zr2GeC", "space_group": "P6_3/mmc", "property": "plasma frequency and Fermi velocity", "method": {"name": "r²SCAN", "program": "The DFT code and BoltzTraP2 26.3.1", "known_error": "In our tests on 28 metals, its plasma frequencies missed the measured ones by 13% in the median and were mostly too high, most of all in the magnets Fe and FeSn, at 1.7 and 2.6 times the measured."}, "notes": ["BoltzTraP2 interpolated the bands from 2168 irreducible k-points. The sums over the Fermi surface are at 300 K, without spin–orbit coupling. The plasma frequency is Drude's, unscreened. All electrons are taken to have one mean free path λ, which isn't calculated. Correlations that make electrons heavier are left out."], "structure": {"cell": {"a": 3.343, "c": 13.69}, "sites": [["Zr", "4f", "1/3", "2/3", 0.593], ["Ge", "2c", "1/3", "2/3", 0.25], ["C", "2a", 0, 0, 0]], "relaxed_in": "r²SCAN", "starting_structure": "a calculated one from the Open Quantum Materials Database"}, "values": {"plasma_frequency_eV": 4.66, "rms_fermi_velocity_1e5_m_per_s": 5.8, "resistivity_times_mean_free_path_1e-16_ohm_m2": 14.4, "lowest_plasma_frequency_eV": 4.25, "highest_plasma_frequency_eV": 4.85, "resistivity_times_mean_free_path_along_best_axis_1e-16_ohm_m2": 14.0, "resistivity_times_mean_free_path_along_worst_axis_1e-16_ohm_m2": 15.4}, "ground_state": {"method": "r²SCAN", "program": "dft", "energy_above_hull_meV_per_atom": 43, "magnetic_order": "none"}, "notes_on_the_results": {"notes": ["The plasma frequency is 4.85 eV in the ab plane and 4.25 along c, with a root mean square of 4.66. On their own k-mesh, these sums have 0.41 states per eV and atom at the Fermi level.", "The resistivity times λ is 14.0 × 10⁻¹⁶ Ω m² in the ab plane and 15.4 along c, with a harmonic mean of 14.4."]}, "run_times": {"this_property": ["r²SCAN single point with band energies, 2 runs (8 atoms, 432 k-points): 15 s (bands at 72 k-points) and 19 s (bands at 132 k-points) on 4 vCPUs (AMD EPYC).", "r²SCAN single point with band energies, 7 runs (8 atoms, 432 k-points): from 7 s (bands at 320 k-points) to 24 s (bands at 2,168 k-points) on 16 vCPUs (AMD EPYC), summing to 81 s.", "BoltzTraP2, band interpolation and Boltzmann transport, 5 runs (8 atoms, 7 bands): from 7 s (300 irreducible k-points) to 44 s (2,168 irreducible k-points) on 4 vCPUs (Intel Xeon), summing to 83 s.", "Together these used 29 vCPU-minutes."]}}